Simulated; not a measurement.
{"formula": "Y2Ga2Ge", "space_group": "C2/m", "property": "Bader charges", "method": {"name": "r²SCAN, with Bader's analysis of the density", "program": "our DFT code", "known_error": "In our tests on over 100 crystals, our DFT code's and VASP's mean charges of an element differed by 0.01 e in the median, and by about 0.3 e at most, in perchlorates, where our DFT code's match a calculation with all the electrons."}, "notes": ["Sites are numbered by element in the order of the structure's list, and are given only where an element's atoms differ by 0.05 e or more.", "A Bader charge is not an oxidation state: in a salt it's usually smaller, and in an alloy it also counts how the atoms share the space.", "Our own script averages the atoms' charges, and gives any maximum of the density on a bond between two like atoms of a non-metal or metalloid to those atoms.", "Electrons between the atoms, as in an electride, count as an atom's unless the density has a maximum there."], "structure": {"cell": {"a": 10.944, "b": 4.125, "c": 10.837, "beta": 116.44}, "sites": [["Y", "4i", 0.0987, 0, 0.4015], ["Y", "4i", 0.293, 0, 0.8534], ["Ga", "4i", 0.0144, 0, 0.8984], ["Ga", "4i", 0.369, 0, 0.3908], ["Ge", "4i", 0.4233, 0, 0.1856]], "relaxed_in": "r²SCAN", "starting_structure": "a calculated one from the Alexandria database"}, "values": {"mean_charges_e": {"Y": 1.57, "Ga": -0.94, "Ge": -1.27}, "charges_of_unlike_sites_e": {"Y1": 1.53, "Y2": 1.62, "Ga1": -0.62, "Ga2": -1.25}, "mean_basin_volumes_Å3": {"Y": 17.2, "Ga": 24.5, "Ge": 26.0}}, "ground_state": {"method": "r²SCAN", "program": "our DFT code", "energy_above_hull_meV_per_atom": 100, "magnetic_order": "none"}, "run_times": {"this_property": ["Our DFT code, r²SCAN single point with Bader charges (10 atoms, 480 k-points): 14 s on 16 vCPUs (AMD EPYC)."]}}